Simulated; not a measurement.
{"formula": "Ti10Sb6P", "space_group": "P-31m", "property": "relaxed structure and formation energy", "method": {"name": "r²SCAN", "program": "dft", "known_error": "On compounds other than oxides and halides in our tests, it missed measured formation enthalpies by 0.06 eV per atom and volumes by 1.6% on average. Its competing phases and elements may have used any of our builds. Put on one zero, their energies agreed within 0.13 meV per atom in nine of ten, but about one magnetic run in fifty ended in another state."}, "notes": ["A learned potential took the relaxation's first steps, and DFT finished it. No distortion of lower symmetry was looked for, except any that an order of spins or orbitals brings, so the crystal may be unstable against one.", "The values with spin–orbit coupling rest on a further run, with no atom moved. All the others leave it out.", "The hull is built from a list of measured and predicted phases of these elements, in the same method. Most of those were relaxed by a learned potential and then loosely by DFT, which in a few left the potential's cell as it was.", "In our tests the cohesive energies of 22 transition metals missed by 0.4 eV per atom on average, and a compound carries its elements' errors in proportion.", "The states at the Fermi level are averaged over about 0.1 eV.", "A label such as Ti1 counts that element's sites, in the structure's order.", "Our list of phases has no other structure of this formula, so none was compared."], "structure": {"cell": {"a": 8.062, "c": 5.465}, "sites": [["Ti", "2c", "1/3", "2/3", 0], ["Ti", "2d", "1/3", "2/3", 0.5], ["Ti", "6k", 0.2496, 0, 0.2573], ["Sb", "6k", 0.392, 0, 0.7476], ["P", "1a", 0, 0, 0]], "relaxed_in": "r²SCAN", "before_relaxation": {"source": "a guess, made by putting other elements into another crystal's structure, and relaxing or resizing it with learned potentials", "space_group": "P-31m", "cell": {"a": 8.104, "c": 5.451}, "sites": [["Ti", "2c", "1/3", "2/3", 0], ["Ti", "2d", "1/3", "2/3", 0.5], ["Ti", "6k", 0.2482, 0, 0.2563], ["Sb", "6k", 0.392, 0, 0.7496], ["P", "1a", 0, 0, 0]]}}, "values": {"formation_energy_eV_per_atom": -0.717, "energy_above_hull_meV_per_atom": 0, "cohesive_energy_eV_per_atom": 4.57, "band_gap_eV": 0.0, "states_at_fermi_level_per_eV_per_atom": 0.59, "unenhanced_sommerfeld_coefficient_mJ_per_K2_per_mol_of_atoms": 1.39, "density_g_per_cm3": 6.7, "volume_Å3_per_atom": 18.09, "magnetic_order": "none", "formation_energy_with_spin_orbit_eV_per_atom": -0.715, "band_gap_with_spin_orbit_eV": 0.0, "states_at_fermi_level_with_spin_orbit_per_eV_per_atom": 0.59, "dimensions_of_bonding": 3, "is_polar": false, "nearest_neighbours_Å": {"Ti–P": 2.45, "Ti–Ti": 2.73, "Ti–Sb": 2.77}, "neighbours": {"Ti1": "8 Ti (2 at 2.73 and 6 at 3.39 Å) and 6 Sb at 2.84 Å", "Ti2": "8 Ti (2 at 2.73 and 6 at 3.35 Å) and 6 Sb at 2.83 Å", "Ti3": "1 P at 2.45 Å, 5 Sb at 2.77 to 3.01 Å and 10 Ti at 3.33 to 3.48 Å", "Sb": "9 Ti at 2.77 to 3.01 Å and 2 Sb at 3.22 and 3.26 Å", "P": "6 Ti at 2.45 Å [PTi₆ octahedron]"}, "lowest_mixture_of_other_formulas": [{"formula": "Ti10Sb7", "space_group": "P-31m", "share_of_atoms": 0.667, "formation_energy_eV_per_atom": -0.566, "structure_is_by_analogy": true}, {"formula": "Ti5SbP2", "space_group": "I4/mcm", "share_of_atoms": 0.235, "formation_energy_eV_per_atom": -1.059, "structure_is_by_analogy": true}, {"formula": "TiSb", "space_group": "P6_3/mmc", "share_of_atoms": 0.098, "formation_energy_eV_per_atom": -0.567, "structure_is_from": "the Materials Project"}], "energy_above_that_mixture_meV_per_atom": -35}, "notes_on_the_results": {"notes": ["The formation energy is relative to ω-Ti (lower in r²SCAN than its usual form), rhombohedral Sb and black P (measured enthalpies usually start from red P or else from white P, which lies higher).", "The relaxed crystal is itself among the listed phases, one built by analogy with a form of Ti₁₀GeSb₆.", "No lower state came from starting with parallel or opposed spins."]}, "run_times": {"relaxation_and_ground_state": ["The learned potential PET-MAD, first guess at the structure, which DFT may not use (17 atoms): 13 s on 4 vCPUs (AMD EPYC).", "r²SCAN single point, 3 runs (17 atoms): from 14 s (175 k-points, light settings) to 29 s (200 k-points, light settings) on 4 vCPUs (AMD EPYC), summing to 69 s.", "r²SCAN single point, 9 runs: from 10 s (17 atoms, 175 k-points, spin-polarised, light settings) to 46 s (34 atoms, 100 k-points, spin-polarised, light settings) on 16 vCPUs, summing to 3.1 min.", "r²SCAN relaxation (17 atoms, 175 k-points, 5 steps): 13 s on 16 vCPUs (AMD EPYC).", "r²SCAN single point with band energies (17 atoms, 175 k-points, bands at 95 k-points): 18 s on 16 vCPUs (AMD EPYC).", "r²SCAN single point with density of states (17 atoms, 81 k-points, 648-point k-mesh for the density of states): 17 s on 16 vCPUs (AMD EPYC).", "r²SCAN+SOC single point with density of states (17 atoms, 81 k-points, 648-point k-mesh for the density of states): 46 s on 16 vCPUs (AMD EPYC).", "Together these used 80 vCPU-minutes."]}}